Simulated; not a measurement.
{"formula": "ZnIn4Ga", "space_group": "I422", "property": "surface energy and work function", "of": {"face": "(1 0 1)", "termination": "half a plane of Ga, with In at 0.41 Å beneath it as cut"}, "method": {"name": "r²SCAN on a slab", "program": "dft", "known_error": "In our r²SCAN tests, work functions were 0.2 eV too low on average and up to 0.7 (37 faces of 16 crystals), and five elements' mean surface energies within 21% of measurement; compounds' are untested."}, "notes": ["The surface stress is rough: in our test on one face of a metal, it went from 0.8 to 1.9 N/m with the mesh and the thickness.", "The cut leaves half of one plane on each side, and a face that ends in a whole plane can have very different values.", "The cut breaks 19.0 In–In (3.36 to 3.54 Å), 12.6 In–Ga (3.00 Å), 6.3 Zn–In (3.00 Å) and 3.2 Zn–Ga (2.78 Å) bonds per nm², for the two new faces together.", "The slab is bare and stoichiometric. A learned potential (PET-OMat) chose its cut and starting positions, from which r²SCAN relaxed it. A reconstruction may have been missed, and no other thickness was tried."], "values": {"surface_energy_J_per_m2": 0.43, "work_function_eV": 4.07, "tensile_surface_stress_averaged_over_directions_N_per_m": 0.3, "outer_atoms_move_out_from_slab_middle_A": {"Ga": -0.42}}, "structure": {"cell": {"a": 7.047, "c": 5.557}, "sites": [["Zn", "2a", 0, 0, 0], ["In", "8j", 0.1552, 0.6552, 0.25], ["Ga", "2b", 0, 0, 0.5]], "relaxed_in": "r²SCAN", "starting_structure": "a calculated one from the Alexandria database", "slab": {"atoms": 48, "thickness_A": 17.5, "surface_cell": {"a": 7.05, "b": 8.97, "gamma": 90.0}}}, "ground_state": {"method": "r²SCAN", "program": "dft", "energy_above_hull_meV_per_atom": 59, "magnetic_order": "none"}, "notes_on_the_results": {"notes": ["Another cut of this face gives 0.45 J/m², as the mean of its two sides."]}, "run_times": {"this_property": ["The learned potential PET-OMat, first guess at the structure, which DFT may not use (6 atoms): 13 s on 4 vCPUs (AMD EPYC).", "The learned potential PET-OMat, screening and relaxations of candidate slabs, 3 runs (at most 112 atoms): from 54 s (1 face) to 4.8 min (13 faces) on 16 vCPUs (AMD EPYC), summing to 6.6 min.", "r²SCAN relaxation in a fixed cell, 8 runs (cell with vacuum): from 59 s (18 atoms, 49 k-points, 4 steps) to 4.8 min (48 atoms, 30 k-points, 6 steps) on 16 vCPUs, summing to 18 min.", "r²SCAN single point, 13 runs: from 55 s (18 atoms, 100 k-points, cell with vacuum) to 3.7 min (48 atoms, 50 k-points, cell with vacuum) on 16 vCPUs, summing to 25 min.", "r²SCAN single point, 3 runs (6 atoms): from 1.8 min (1,400 k-points) to 2.8 min (1,520 k-points) on 4 vCPUs (Intel Xeon), summing to 6.4 min.", "Together these used 14 vCPU-hours.", "These runs were for 8 cuts of its faces together."]}}